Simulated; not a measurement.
{"formula": "V2Pd6Cu", "space_group": "Fmmm", "property": "magnetic moments under pressure", "method": {"name": "r²SCAN, from cells of slightly less and more volume with the shape and atoms relaxed, at 0 K", "program": "dft", "known_error": "In our tests of r²SCAN on three strongly magnetic metals, the net moment's fall with pressure was within 12% of the measured one in two of them, but three times too small in YFe₂, and in 29 crystals whose d ln m/d ln V was 1 or more, another meta-GGA found no magnetic order in half, and typically differed by a factor of two in the rest."}, "notes": ["The remaining notes are on the crystal's structure and ground state.", "r²SCAN can give a metal moments that are too large, or that the real one lacks, and can choose the wrong order."], "caution": "The crystal's structure or ground state is in some doubt; see the notes after the results.", "values": {"log_moment_slope_with_log_volume": 1.32, "hydrostatic_bulk_modulus_GPa": 177}, "structure": {"cell": {"a": 3.918, "b": 11.145, "c": 11.757}, "sites": [["V", "8i", 0, 0, 0.3362], ["Pd", "8h", 0, 0.3422, 0], ["Pd", "16m", 0, 0.1564, 0.167], ["Cu", "4a", 0, 0, 0]], "relaxed_in": "r²SCAN", "starting_structure": "a calculated one from the Alexandria database"}, "ground_state": {"method": "r²SCAN", "program": "dft", "energy_above_hull_meV_per_atom": 13, "magnetic_order": "antiferromagnetic", "kind_of_order_is_decided_in_this_method": false}, "notes_on_the_results": {"notes": ["With 2% less and more volume (steps of 0.02 in ln V), and the shape and atoms relaxed, in the same magnetic order, the pressure changes by +3.73 and −3.34 GPa, which is a bulk modulus of 177 GPa. Each 1% of volume changes a by 0.35%, b by 0.32% and c by 0.32%.", "The integral of the spin density's size, which is 0.46 μB per atom, changes by −2.67% when squeezed and by +2.62% when stretched, so d ln m/d ln V is 1.32.", "The remaining notes are on the crystal's structure and ground state.", "The magnetic order is undecided, since the lowest states are too close to rank with confidence."]}, "run_times": {"this_property": ["r²SCAN relaxation in a fixed cell, 8 runs (18 atoms, 324 k-points, spin-polarised): from 58 s (1 step) to 2.5 min (4 steps) on 16 vCPUs (Intel Xeon), summing to 14 min."]}}